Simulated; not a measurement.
{"formula": "LaSe2F", "space_group": "C2/m", "property": "elastic stiffness", "method": {"name": "r²SCAN, from the stresses under small strains with the atoms relaxed, at 0 K", "program": "dft", "known_error": "In our tests of r²SCAN on semiconductors and insulators without moments, the bulk modulus was typically 6% from the measured one (167 crystals), and the shear modulus 4%, mostly too high (57)."}, "caution": "Some of these results are doubtful; see the notes after them.", "structure": {"cell": {"a": 10.972, "b": 4.119, "c": 9.624, "beta": 122.45}, "sites": [["La", "4i", 0.1225, 0, 0.2827], ["Se", "4i", 0.3825, 0, 0.9796], ["Se", "4i", 0.4422, 0, 0.353], ["F", "4i", 0.2506, 0, 0.582]], "relaxed_in": "r²SCAN", "starting_structure": "a calculated one from the Alexandria database"}, "values": {"bulk_modulus_GPa": null, "shear_modulus_GPa": null, "young_modulus_GPa": null, "poisson_ratio": null, "elastically_stable": null, "elastic_constants_GPa": null, "density_g_per_cm3": 5.72}, "ground_state": {"method": "r²SCAN", "program": "dft", "energy_above_hull_meV_per_atom": 74, "magnetic_order": "none"}, "notes_on_the_results": {"notes": ["A strain of about 1% moves atoms by up to 0.20 Å, too far for the stresses to be taken as linear in it, so there are no reliable elastic constants. The crystal is very soft along that motion, or unstable. Atoms of the site Se1, counting that element's sites in the structure's order, move furthest, one of them roughly along b, under the strain ε₂ = +1%, ε₄ = −1.5% (x along a and y in the plane of a and b).", "A linear fit to the stresses all the same gives, in GPa, C₁₁ = 87.9, C₁₂ = 23.3, C₁₃ = 19.3, C₂₂ = 102, C₂₃ = 25.4, C₃₃ = 132, C₄₄ = −5.7, C₅₅ = 16.3, C₆₆ = 15.9, C₁₅ = −2.5, C₂₅ = −4.1, C₃₅ = −15.3, C₄₆ = 12.8 (atoms relaxed under strains of about 1%, x along a and y in the plane of a and b). By those the crystal would be mechanically unstable, but such a fit can't show that it is. These numbers may be far off, and don't count as results.", "The remaining notes are on the crystal's structure and ground state.", "At its size, the gap in r²SCAN is typically 20 to 40% too narrow, by our tests, and can be under half the real one."]}, "run_times": {"this_property": ["r²SCAN relaxation in a fixed cell for the elastic constants, 8 runs (8 atoms, 320 k-points): from 17 s (5 steps) to 74 s (8 steps) on 16 vCPUs, summing to 5.8 min."]}}